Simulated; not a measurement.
{"formula": "Si", "space_group": "Fd-3m", "property": "a dopant's or impurity's charge states, levels and formation energy", "of": {"defect": "Na on Si's site"}, "series": ["Guests on Si's site in Si (Fd-3m)", "Na on Si's site in different crystals"], "results": {"r²SCAN": {"method": {"name": "r²SCAN supercell at one k-point, searched from several starting structures in PBEsol, corrected for its size, and set against HSE06's band edges, with the energies of the states that are stable or nearly so from a larger supercell of 128 atoms at four k-points", "program": "VASP 6.6.1 for the supercells and the alignment of the band edges, and our DFT code for the host's permittivities, gap in HSE06 and competing phases, with our own scripts for the search, the relaxations and the size correction", "known_error": "As it's run here, against 16 measured levels of s and p elements on a site (12 in Si or Ge), this method was 0.09 eV off on average, or 7% of the gap (34% at worst), where guessing mid-gap is 31% off. That passed our mark. It gave no value for 2 more. The tests of the method as it's run here weren't blind: the calculation, and our rules for which values count, were refined after results on those cases had been seen, though nothing was fitted to them. Formation energies were checked only for 8 interstitial 3d metals in Si, and were 0.43 eV (16%) from measured ones on average, and mostly too low.", "formation_energies": "They are VASP's, all shifted by under 0.01 eV, which is our DFT code's difference from it on single points at a charge of 0, each with its own elements. That is because VASP's PAW files here are lighter."}, "values": {"host_band_gap_in_HSE06_eV": 1.14, "stable_charges": [1, 0, -1], "transition_levels": [{"charges": "+1/0", "above_valence_band_eV": 0.49, "below_conduction_band_eV": 0.65}, {"charges": "0/-1", "above_valence_band_eV": 0.94, "below_conduction_band_eV": 0.2}], "formation_energy_with_fermi_level_at_valence_band_top_eV": {"+3": 4.08, "+2": 3.62, "+1": 3.59, "0": 4.08, "-1": 5.02, "-2": 6.17, "-3": 7.92}, "formation_energy_with_fermi_level_in_mid_gap_eV": 4.08, "growth_for_these_energies": {"favours_the_defect": "most", "chemical_potentials_from_elements_at_0_K_eV": {"Na": -0.14, "Si": 0.0}, "in_equilibrium_with": ["solid NaSi from the Materials Project"]}, "unpaired_electrons": {"+1": null, "0": 1, "-1": null}, "capture_of_a_carrier": {"charge_before": 1, "captures": "electron", "zero_phonon_line_eV": 0.65, "relaxation_energy_eV": 0.05, "mean_phonon_energy_meV": null, "huang_rhys_factor": null, "classical_barrier_to_nonradiative_capture_eV": null, "emission_peak_if_radiative_eV": 0.6, "emission_width_at_300_K_eV": 0.12}}, "bader_charges": {"method": "Bader's partition of r²SCAN's density in our DFT code, on VASP's structures and spins, in units of e. They are usually much smaller than formal charges.", "doubt": "For this defect, or for many in silicon, our DFT code warned of the partition, or left some electrons in basins without a nucleus. So all these charges may be far off.", "by_the_cell's_charge": {"+1": {"guest": 0.79, "atom_that_it_replaces": 0.0, "nearest_neighbours": [{"element": "Si", "count": 4, "mean_charge": -0.37, "in_the_perfect_crystal": 0.0}]}, "0": {"guest": 0.79, "atom_that_it_replaces": 0.0, "nearest_neighbours": [{"element": "Si", "count": 6, "mean_charge": -0.19, "in_the_perfect_crystal": 0.0}]}, "−1": {"guest": 0.8, "atom_that_it_replaces": 0.0, "nearest_neighbours": [{"element": "Si", "count": 6, "mean_charge": -0.15, "in_the_perfect_crystal": 0.0}]}}}, "second_code": {"method": "Our DFT code repeated the stable states in r²SCAN as single points on VASP's structures and spins, with its own PAW files and its own energies of the elements. It then searched each for a lower electronic state, with the spin free and the atoms held. The structures, the band edges, any change in a larger supercell and any hydrogen-like estimate are taken from the first calculation, so those aren't checked.", "levels_above_valence_band": {"(+1/0)": {"VASP_eV": 0.49, "dft_eV": 0.48, "difference_as_percent_of_the_gap": -0.9}, "(0/−1)": {"VASP_eV": 0.94, "dft_eV": 0.92, "difference_as_percent_of_the_gap": -1.1}}, "formation_energy_from_the_elements_in_mid_gap": {"VASP_eV": 3.95, "dft_eV": 3.94, "difference_as_percent": -0.1}, "search_by_charge": {"+1": "It found no state more than 0.05 eV lower.", "0": "It found no state more than 0.05 eV lower.", "−1": "It found no state more than 0.05 eV lower."}}, "g0w0": {"method": "Our DFT code ran G₀W₀ from r²SCAN, without spin–orbit coupling, on the host's own cell, with a k-mesh of 5×5×5, and on the defect's closed shells, with the supercell's 54 sites and one k-point. A closed shell's quasiparticle gives the level with the atoms held, and our own code corrects that for the cell's size, taking its charge as a point. VASP's energy of the relaxation that follows is added where an electron leaves, and subtracted where one arrives. A level that takes several electrons at once is the mean of its steps. These levels weren't converged in the cell's size or checked against measurements, and a d or f level can depend strongly on the functional from which G₀W₀ starts.", "host's_gap_eV": 1.29, "levels": {"(+1/0)": {"r²SCAN's_level_as_percent_of_HSE06's_gap": 43, "G₀W₀'s_level_above_its_valence_band_eV": 0.52, "as_percent_of_its_gap": 40, "steps": [{"from_charge": 1, "to_charge": 0, "G₀W₀'s_level_with_the_atoms_held_eV": 0.69, "r²SCAN's_relaxation_energy_eV": 0.05, "change_in_a_larger_supercell_eV": -0.11}]}, "(0/−1)": {"r²SCAN's_level_as_percent_of_HSE06's_gap": 82, "G₀W₀'s_level_above_its_valence_band_eV": 1.08, "as_percent_of_its_gap": 84, "steps": [{"from_charge": -1, "to_charge": 0, "G₀W₀'s_level_with_the_atoms_held_eV": 0.86, "r²SCAN's_relaxation_energy_eV": 0.14, "change_in_a_larger_supercell_eV": 0.07}]}}}}, "HSE06": {"method": {"name": "HSE06 supercell at one k-point, with the atoms relaxed from where r²SCAN left them after a search in PBEsol, and corrected for its size, with r²SCAN's changes of energy in a larger supercell of 128 atoms at four k-points", "program": "Our DFT code, after the semilocal runs in VASP 6.6.1, with our own scripts for the search, the relaxations and the size correction", "known_error": "As it's run here, against 18 measured levels of s and p elements on a site (13 in Si or Ge), this method was 0.08 eV off on average, or 9% of the gap (36% at worst), and mostly too high, where guessing mid-gap is 32% off. That passed our mark. The tests of the method as it's run here weren't blind: the calculation, and our rules for which values count, were refined after results on those cases had been seen, though nothing was fitted to them."}, "values": {"host_band_gap_eV": 1.14, "stable_charges": [2, 1, 0, -1, -2], "transition_levels": [{"charges": "+2/+1", "above_valence_band_eV": 0.17, "below_conduction_band_eV": 0.97}, {"charges": "+1/0", "above_valence_band_eV": 0.43, "below_conduction_band_eV": 0.71}, {"charges": "0/-1", "above_valence_band_eV": 0.87, "below_conduction_band_eV": 0.27}, {"charges": "-1/-2", "above_valence_band_eV": 1.04, "below_conduction_band_eV": 0.1}], "capture_of_a_carrier": {"charge_before": 1, "captures": "electron", "zero_phonon_line_eV": 0.71, "relaxation_energy_eV": 0.05, "mean_phonon_energy_meV": null, "huang_rhys_factor": null, "classical_barrier_to_nonradiative_capture_eV": null, "emission_peak_if_radiative_eV": 0.65, "emission_width_at_300_K_eV": 0.12}}}, "DD-RSH-CAM": {"method": {"name": "DD-RSH-CAM supercell at one k-point, with the atoms relaxed from where r²SCAN left them after a search in PBEsol, and corrected for its size, with r²SCAN's changes of energy in a larger supercell of 128 atoms at four k-points", "program": "Our DFT code, after the semilocal runs in VASP 6.6.1, with our own scripts for the search, the relaxations and the size correction", "known_error": "As it's run here, against 16 measured levels of s and p elements on a site (13 in Si or Ge), this method was 0.10 eV off on average, or 10% of the gap (42% at worst), and mostly too high, where guessing mid-gap is 31% off. That passed our mark. It gave no value for 2 more. The tests of the method as it's run here weren't blind: the calculation, and our rules for which values count, were refined after results on those cases had been seen, though nothing was fitted to them."}, "values": {"host_band_gap_eV": 1.09, "stable_charges": [2, 1, 0, -1, -2], "transition_levels": [{"charges": "+2/+1", "above_valence_band_eV": 0.13, "below_conduction_band_eV": 0.96}, {"charges": "+1/0", "above_valence_band_eV": 0.42, "below_conduction_band_eV": 0.67}, {"charges": "0/-1", "above_valence_band_eV": 0.83, "below_conduction_band_eV": 0.26}, {"charges": "-1/-2", "above_valence_band_eV": 1.03, "below_conduction_band_eV": 0.05}], "capture_of_a_carrier": {"charge_before": 1, "captures": "electron", "zero_phonon_line_eV": 0.67, "relaxation_energy_eV": 0.05, "mean_phonon_energy_meV": null, "huang_rhys_factor": null, "classical_barrier_to_nonradiative_capture_eV": null, "emission_peak_if_radiative_eV": 0.62, "emission_width_at_300_K_eV": 0.12}}}}, "agreement": "The functionals r²SCAN, HSE06 and DD-RSH-CAM agree that this defect can turn positive (a donor level) or negative (an acceptor level), but not on its charges: in r²SCAN it is stable at a charge of +1, 0 and −1; in HSE06 and DD-RSH-CAM at +2, +1, 0, −1 and −2. A level counts here however deep it is, and needn't dope the crystal. Of the levels that can be compared, (0/−1) differs most: r²SCAN, HSE06 and DD-RSH-CAM put it 82%, 76% and 76% of the way up their gaps, and differ by 6% of the gap. These results aren't independent: the hybrids start from r²SCAN's structures and spins, or from each other's, and try no other charge, and r²SCAN takes HSE06's band edges.", "formation_energy_from_the_elements_in_mid_gap": {"about": "The guest comes from its element at 0 K, and any atom that it replaces returns to its own, so no compound limits their chemical potentials. The Fermi level is in the middle of HSE06's gap, and each method has its own lowest charge there. The elements have r²SCAN's structures and magnetic orders in each method, but for weak moments and moves worth under 0.05 eV, and any change that r²SCAN found in a larger supercell is added in each. Unless it's noted otherwise, the r²SCAN and rev-vdW-DF2 values are VASP's, shifted by our DFT code's difference from it on single points in r²SCAN. The HSE06 value comes from the same code and supercells as its levels, with no dispersion forces. The rev-vdW-DF2 value comes from single points in VASP on r²SCAN's structures and spins, at each charge within 0.5 eV of the lowest in r²SCAN. HSE06's and rev-vdW-DF2's formation energies haven't been checked against measurements.", "r²SCAN": {"program": "VASP, shifted towards our DFT code", "charge": 0, "energy_eV": 3.94}, "HSE06": {"program": "our DFT code", "charge": 0, "energy_eV": 4.29, "by_charge_with_fermi_level_at_valence_band_top_eV": {"+2": 3.69, "+1": 3.86, "0": 4.29, "−1": 5.16, "−2": 6.2}}, "rev-vdW-DF2": {"program": "VASP, shifted towards our DFT code", "charge": 0, "energy_eV": 3.65}, "agreement": {"on_the_sign": "they agree", "spread_eV": 0.64, "spread_as_percent_of_the_mean_size": 16}}, "explaining_quantities": {"about": "These are for the first supercell, and the charges that came out stable, except those whose energy is only an estimate. Each functional relaxes from the last one's structure, and stops once it's predicted to gain under 8 meV more (16 in r²SCAN, after its first step), so distances may be a few hundredths of an Å off its own minimum, or still the last one's. One k-point can split bonds that should be equal, by as much as 6% for a soft centre in a narrow gap, and so a splitting of that size doesn't show a real distortion. A guest's move off its site may be false too. Orbitals are Kohn–Sham ones at the supercell's one k-point, which misses the band edges, and count from that functional's own valence-band top with no correction for the cell's charge, so they aren't transition levels. The nearest atoms needn't all be bonded.", "host_band_edges_on_r²SCAN's_structure_with_the_mean_potentials_aligned": {"r²SCAN": {"valence_band_top_eV": 0.0, "conduction_band_bottom_eV": 0.79}, "HSE06": {"valence_band_top_eV": -0.26, "conduction_band_bottom_eV": 0.88}}, "host_static_permittivity_in_r²SCAN_principal_values": [11.7, 11.7, 11.7], "r²SCAN": {"moments_and_shares": "within VASP's atomic spheres", "nearest_atoms_of_the_replaced_atom_Å": {"Si": [2.35, 2.35, 2.36, 2.36]}, "by_charge": {"+1": {"is_settled": false, "nearest_atoms_Å": {"Si": [2.66, 2.66, 2.82, 2.89, 3.26, 3.26]}, "guest_off_its_site_Å": 0.93, "largest_move_of_a_host_atom_Å": 0.71, "the_cell's_moment_μB": 0, "highest_filled_orbital": {"eV": -0.1, "percent_on_the_guest": 2}, "lowest_empty_orbital": {"eV": 0.53, "percent_on_the_guest": 2}}, "0": {"nearest_atoms_Å": {"Si": [2.68, 2.7, 2.85, 2.87, 3.17, 3.19]}, "guest_off_its_site_Å": 1.07, "largest_move_of_a_host_atom_Å": 0.99, "the_cell's_moment_μB": 1, "moment_on_the_guest_μB": 0.0, "highest_filled_orbital": {"eV": 0.27, "percent_on_the_guest": 1}, "lowest_empty_orbital": {"eV": 0.65, "percent_on_the_guest": 2}}, "-1": {"is_settled": false, "nearest_atoms_Å": {"Si": [2.7, 2.74, 2.81, 2.83, 3.09, 3.11]}, "guest_off_its_site_Å": 1.12, "largest_move_of_a_host_atom_Å": 1.19, "the_cell's_moment_μB": 0, "highest_filled_orbital": {"eV": 0.33, "percent_on_the_guest": 1}, "lowest_empty_orbital": {"eV": 0.89, "percent_on_the_guest": 2}}}}, "HSE06": {"moments_and_shares": "Hirshfeld's and Voronoi's, in our DFT code", "nearest_atoms_of_the_replaced_atom_Å": {"Si": [2.35, 2.35, 2.36, 2.36]}, "by_charge": {"+2": {"nearest_atoms_Å": {"Si": [2.74, 2.81, 2.92, 2.92]}, "guest_off_its_site_Å": 0.42, "largest_move_of_a_host_atom_Å": 0.72, "the_cell's_moment_μB": 1, "moment_on_the_guest_μB": 0.06, "highest_filled_orbital": {"eV": 0.06, "percent_on_the_guest": 8}, "lowest_empty_orbital": {"eV": 0.85, "percent_on_the_guest": 7}}, "+1": {"nearest_atoms_Å": {"Si": [2.66, 2.66, 2.81, 2.87, 3.28, 3.28]}, "guest_off_its_site_Å": 0.91, "largest_move_of_a_host_atom_Å": 0.71, "the_cell's_moment_μB": 0, "highest_filled_orbital": {"eV": -0.05, "percent_on_the_guest": 6}, "lowest_empty_orbital": {"eV": 0.86, "percent_on_the_guest": 6}}, "0": {"nearest_atoms_Å": {"Si": [2.68, 2.71, 2.83, 2.85, 3.18, 3.2]}, "guest_off_its_site_Å": 1.05, "largest_move_of_a_host_atom_Å": 0.98, "the_cell's_moment_μB": 1, "moment_on_the_guest_μB": 0.03, "highest_filled_orbital": {"eV": 0.34, "percent_on_the_guest": 4}, "lowest_empty_orbital": {"eV": 0.95, "percent_on_the_guest": 5}}, "-1": {"nearest_atoms_Å": {"Si": [2.7, 2.75, 2.79, 2.8, 3.1, 3.12]}, "guest_off_its_site_Å": 1.1, "largest_move_of_a_host_atom_Å": 1.18, "the_cell's_moment_μB": 0, "highest_filled_orbital": {"eV": 0.35, "percent_on_the_guest": 4}, "lowest_empty_orbital": {"eV": 1.23, "percent_on_the_guest": 4}}, "-2": {"nearest_atoms_Å": {"Si": [2.67, 2.75, 2.75, 2.79, 3.07, 3.08, 3.23]}, "guest_off_its_site_Å": 1.07, "largest_move_of_a_host_atom_Å": 1.37, "the_cell's_moment_μB": 1, "moment_on_the_guest_μB": 0.04, "highest_filled_orbital": {"eV": 0.46, "percent_on_the_guest": 3}, "lowest_empty_orbital": {"eV": 1.25, "percent_on_the_guest": 6}}}}, "DD-RSH-CAM": {"moments_and_shares": "Hirshfeld's and Voronoi's, in our DFT code", "nearest_atoms_of_the_replaced_atom_Å": {"Si": [2.35, 2.35, 2.36, 2.36]}, "by_charge": {"+2": {"nearest_atoms_Å": {"Si": [2.75, 2.81, 2.91, 2.92]}, "guest_off_its_site_Å": 0.42, "largest_move_of_a_host_atom_Å": 0.73, "the_cell's_moment_μB": 1, "moment_on_the_guest_μB": 0.06, "highest_filled_orbital": {"eV": 0.05, "percent_on_the_guest": 8}, "lowest_empty_orbital": {"eV": 0.88, "percent_on_the_guest": 7}}, "+1": {"nearest_atoms_Å": {"Si": [2.66, 2.66, 2.81, 2.86, 3.28, 3.28]}, "guest_off_its_site_Å": 0.91, "largest_move_of_a_host_atom_Å": 0.71, "the_cell's_moment_μB": 0, "highest_filled_orbital": {"eV": -0.09, "percent_on_the_guest": 5}, "lowest_empty_orbital": {"eV": 0.87, "percent_on_the_guest": 6}}, "0": {"nearest_atoms_Å": {"Si": [2.67, 2.7, 2.82, 2.85, 3.18, 3.19]}, "guest_off_its_site_Å": 1.05, "largest_move_of_a_host_atom_Å": 0.99, "the_cell's_moment_μB": 1, "moment_on_the_guest_μB": 0.03, "highest_filled_orbital": {"eV": 0.3, "percent_on_the_guest": 4}, "lowest_empty_orbital": {"eV": 0.93, "percent_on_the_guest": 4}}, "-1": {"nearest_atoms_Å": {"Si": [2.7, 2.75, 2.79, 2.8, 3.09, 3.11]}, "guest_off_its_site_Å": 1.11, "largest_move_of_a_host_atom_Å": 1.19, "the_cell's_moment_μB": 0, "highest_filled_orbital": {"eV": 0.29, "percent_on_the_guest": 4}, "lowest_empty_orbital": {"eV": 1.23, "percent_on_the_guest": 4}}, "-2": {"nearest_atoms_Å": {"Si": [2.67, 2.74, 2.75, 2.78, 3.06, 3.07, 3.22]}, "guest_off_its_site_Å": 1.08, "largest_move_of_a_host_atom_Å": 1.37, "the_cell's_moment_μB": 1, "moment_on_the_guest_μB": 0.04, "highest_filled_orbital": {"eV": 0.38, "percent_on_the_guest": 3}, "lowest_empty_orbital": {"eV": 1.2, "percent_on_the_guest": 5}}}}}, "structure": {"host": {"relaxed_in": "r²SCAN", "relaxed_by": "our DFT code", "origin_choice": 2, "cell": {"a": 5.444}, "sites": [["Si", "8a", 0.125, 0.125, 0.125]], "starting_structure": "a measured one from the Crystallography Open Database"}, "defect_in_r²SCAN": {"supercell_vectors_Å": [[8.167, -8.167, 0.0], [8.167, 0.0, 8.167], [0.0, -8.167, 8.167]], "the_16_nearest_atoms_from_the_guest_by_charge_Å": {"+1, not settled": [["Si", -1.67, 1.9, 0.81], ["Si", 1.9, -1.67, 0.81], ["Si", -1.13, -1.13, -2.32], ["Si", 1.3, 1.29, -2.24], ["Si", -2.68, 0.1, 1.85], ["Si", 0.1, -2.69, 1.85], ["Si", 0.14, 2.9, 1.83], ["Si", 2.9, 0.13, 1.84], ["Si", -1.23, -1.23, 3.16], ["Si", -2.54, -2.55, -0.99], ["Si", 1.46, 1.45, 3.16], ["Si", 2.75, 2.75, -0.99], ["Si", -2.65, 2.88, -1.0], ["Si", 2.88, -2.66, -1.0], ["Si", -3.96, -1.25, 0.4], ["Si", -1.24, -3.96, 0.39]], "0": [["Si", 1.8, -1.82, 0.79], ["Si", -1.89, 1.85, 0.54], ["Si", 1.0, 1.3, -2.33], ["Si", -1.33, -1.02, -2.32], ["Si", 2.65, 0.14, 1.73], ["Si", -0.17, -2.67, 1.73], ["Si", -0.17, 2.93, 1.69], ["Si", -2.95, 0.15, 1.7], ["Si", 1.17, 1.48, 2.99], ["Si", -1.51, -1.19, 3.0], ["Si", 2.55, -2.57, -1.22], ["Si", 2.47, 2.78, -1.13], ["Si", -2.81, -2.49, -1.13], ["Si", 3.9, 1.51, 0.27], ["Si", -1.53, -3.91, 0.27], ["Si", -3.0, 2.98, -1.08]], "-1, not settled": [["Si", 1.82, -1.79, 0.88], ["Si", -1.91, 1.93, 0.39], ["Si", -1.44, -0.88, -2.25], ["Si", 0.9, 1.46, -2.24], ["Si", -0.25, -2.53, 1.74], ["Si", 2.56, 0.28, 1.74], ["Si", -3.03, 0.32, 1.67], ["Si", -0.29, 3.06, 1.66], ["Si", -1.6, -1.03, 2.97], ["Si", 1.06, 1.63, 2.97], ["Si", 2.41, -2.39, -1.27], ["Si", -2.93, -2.35, -1.13], ["Si", 2.37, 2.96, -1.12], ["Si", -1.64, -3.76, 0.28], ["Si", 3.79, 1.67, 0.28], ["Si", -0.28, 0.31, 4.39]]}}}, "notes": {"on all the methods": ["Charges from +3 to −3 were calculated, in a supercell of 54 atoms whose images lie 11.5 Å apart. There, at one mean-value k-point, away from Γ, VASP relaxed 77 defect structures with PBEsol, and then, with r²SCAN, the best at each charge that the defect held. A relaxation stops, often at its first step in the second functional, once it is predicted to gain under 4 meV more in the first or 8 meV in the second (16 after its first step), and that gain is counted. One that runs out of steps may have up to 50 meV left. The size correction (after Kumagai and Oba) uses a static permittivity of 11.7. Of the structures in PBEsol, 40 began from random distortions, at charges of +3, +2, +1, 0, −1 and −2. Where PBEsol left other forms near the best there, the lowest few were relaxed in r²SCAN too. Last, ten in PBEsol began from the best structure of a nearby charge. That stage found no clearly lower state that is counted. Since the first supercell's size can decide between close structures, eight more of them, at charges of +2, +1, 0, −1 and −2, were relaxed in r²SCAN in a larger one too. No clearly lower state came of that.", "Only the nearest neighbours are listed, so longer bonds may be left out.", "Every value leaves out spin–orbit coupling, which in r²SCAN narrows the host's gap by 0.02 eV (2%).", "The host was relaxed with its symmetry kept. On a coarser k-mesh that both codes took, VASP's gap with the supercell's PAW files differs from our DFT code's in HSE06 by +0.010 eV (+0.9%), and in DD-RSH-CAM by +0.034 eV (+3.1%).", "DD-RSH-CAM's share of exact exchange comes from the electronic permittivity in r²SCAN, and wasn't made self-consistent. Fitted to the screening in the random-phase approximation on r²SCAN's bands, its inverse range is 1.23 Å⁻¹.", "The search can still miss a lower structure. In 91 settled defects of a random sample, twelve further random starting structures at each charge that they held lowered the least energy at some Fermi level by over 0.1 eV in 11, in r²SCAN's first supercell. The median of those falls was 0.4 eV (17% of the gap), and the largest 1.9 eV. Counting unstable charges too, 27 of 424 states fell by over 0.1 eV. This record's values include no such further random structures.", "To scale any error here, 0.1 eV is 8.8% of this crystal's gap in HSE06. The tests and other runs of ours that the methods' notes cite mostly used earlier builds of the programs."], "on r²SCAN": ["Aligned by the mean electrostatic potential, HSE06's valence-band top lies 0.26 eV below r²SCAN's, and its conduction-band bottom 0.09 eV above r²SCAN's, whose gap is 0.79 eV with the supercell's settings. Unless it is said below, a deep level stays put while those edges move, so its depth changes by that edge's shift.", "With r²SCAN, VASP also relaxed the states that are stable or nearly so in a larger supercell, of 128 atoms whose images lie 15.4 Å apart, and corrected them likewise. That changed their energies by +0.43 eV at +3, +0.30 eV at +2, +0.34 eV at +1, +0.23 eV at 0, +0.30 eV at −1 and +0.12 eV at −2. In that cell they and the perfect crystal were last relaxed with four k-points in place of one, which by itself changed their energies by up to 0.12 eV, except that a state with a trapped or a widely spread carrier kept one, and takes that change from a state without it. The results include those changes, while the structures and the relaxation that follows a capture are the first cell's. Any other charge takes the change of the nearest one that was repeated. Counting from the valence-band top, the first cell alone gave (+1/0) at 0.60 eV; (0/−1) at 0.86 eV. A still larger cell might move (+1/0) and the formation energy by up to as much again, either way.", "Where one more hole or electron leaves the structure and the other spins much as they were, the number of such carriers that are taken to move with their band edge grows by at most one, and beyond the stable charges it doesn't fall. ", "At a charge of −1, it has 6 Si at 2.70 to 3.11 Å, where Si had 4 Si at 2.36 Å, and lies 1.1 Å off the site, and one Si atom has moved 1.2 Å away from the defect's site. At a charge of 0, with one unpaired electron and 54% of the atoms' spin on three Si, it has 6 Si at 2.68 to 3.19 Å, where Si had 4 Si at 2.36 Å, and lies 1.1 Å off the site, and one Si atom has moved 1.0 Å away from the defect's site. At a charge of +1, it has 4 Si at 2.66 to 2.89 Å, where Si had 4 Si at 2.36 Å, and lies 0.9 Å off the site, and 2 Si atoms have moved 0.7 Å away from the defect's site.", "At a charge of +3 it or the atoms near it can rearrange, but the best such structure that was found misses being stable by 0.48 eV where it comes nearest: it has 4 Si at 2.79 to 2.93 Å, where Si had 4 Si at 2.36 Å, and lies 0.4 Å off the site.", "At a charge of +1 the defect can capture an electron from the conduction-band bottom, which frees 0.65 eV. The atoms then move, by 3.0 amu^½ Å in mass-weighted distance, and give 0.05 eV to phonons, so the emission peaks at 0.60 eV. They relax too little within the cell for the phonons' energy to be told from noise, but by a classical estimate the band is 0.12 eV wide at half its height at 300 K. As it came, that energy is 49 meV, for a Huang–Rhys factor of 1.1, which is only for information. The two states' parabolas cross 1.6 eV up, which is the classical barrier to capture without light. Any error in HSE06's gap passes into these energies. With so little relaxation the barrier can't be told from noise either. In our tests of an earlier version of this method in GaN, emission peaks were 0.15 to 0.9 eV too low, or 4 to 26% of its gap. This capture's relaxation rests on one k-point in the first supercell, and has no usable check on more. ", "The spin isn't settled, since in the first supercell, with two unpaired electrons the charge of +1 lies only about 0.11 eV higher than with none; and with two unpaired electrons the charge of −1 lies only about 0.14 eV higher than with none.", "The supercell's shape and volume were held, and the strain around this Na reaches its images, so the formation energies may be too high or too low.", "At a charge of +2 and −3, where it isn't stable, the last carriers may be the band's own, which only so small a cell holds near the defect. The size correction reaches 1.6 eV in the first supercell, so the energy at a charge of −3 is less sure.", "The chemical potentials rest on energies at 0 K in r²SCAN, by our DFT code, of the elements, the host and any competing phases, each relaxed within its symmetry and searched for lower magnetic states in small cells. Those phases were picked from lists of known and predicted crystals by earlier calculations and learned potentials' estimates, so one may have been missed. Unmeasured cells that seem to be only the host with a little of the guest weren't counted."], "on HSE06": ["Our DFT code then relaxed the perfect cell and ten of the defect's structures in HSE06, on the same lattice. The perfect cell's atoms hardly moved. The valence-band top is the perfect cell's highest level, moved by HSE06's step from its k-point to the true top, and the gap of 1.1 eV is HSE06's by our DFT code.", "At each structure's end our DFT code searched for a lower electronic state, with the net spin free. The atoms were held in that search, so it can miss a state that is lower only once they have moved. For the states that count it found none more than 0.03 eV lower.", "With r²SCAN, VASP also relaxed the states that are stable or nearly so in a larger supercell, of 128 atoms whose images lie 15.4 Å apart, and corrected them likewise. That changed their energies by +0.43 eV at +3, +0.30 eV at +2, +0.34 eV at +1, +0.23 eV at 0, +0.30 eV at −1 and +0.12 eV at −2. In that cell they and the perfect crystal were last relaxed with four k-points in place of one, which by itself changed their energies by up to 0.12 eV, except that a state with a trapped or a widely spread carrier kept one, and takes that change from a state without it. HSE06 wasn't run in that cell, and its energies at those charges are given the same changes. A still larger cell might move a level by up to as much again, either way. Any other charge takes the change of the nearest one that was repeated.", "As the Fermi level rises through the gap, the defect's charge goes from +2 to +1, then 0, then −1, then −2. (+2/+1) lies 0.17 eV above the valence-band top and 0.97 eV below the conduction-band bottom. (+1/0) lies 0.43 eV above the valence-band top and 0.71 eV below the conduction-band bottom. (0/−1) lies 0.87 eV above the valence-band top and 0.27 eV below the conduction-band bottom. (−1/−2) lies 1.04 eV above the valence-band top and 0.10 eV below the conduction-band bottom.", "Counting from the valence-band top, the study from r²SCAN's energies, in the same gap, has (+1/0) at 0.49 eV; (0/−1) at 0.94 eV.", "At a charge of −2, with one unpaired electron and 36% of the atoms' spin on one Si, it has 7 Si at 2.67 to 3.23 Å, where Si had 4 Si at 2.36 Å, and lies 1.1 Å off the site, and one Si atom has moved 1.4 Å away from the defect's site. At a charge of −1, it has 6 Si at 2.70 to 3.12 Å, where Si had 4 Si at 2.36 Å, and lies 1.1 Å off the site, and one Si atom has moved 1.2 Å away from the defect's site. At a charge of 0, with one unpaired electron and 45% of the atoms' spin on three Si, it has 6 Si at 2.68 to 3.20 Å, where Si had 4 Si at 2.36 Å, and lies 1.0 Å off the site, and one Si atom has moved 1.0 Å away from the defect's site. At a charge of +1, it has 4 Si at 2.66 to 2.87 Å, where Si had 4 Si at 2.36 Å, and lies 0.9 Å off the site, and 2 Si atoms have moved 0.7 Å away from the defect's site. At a charge of +2, with one unpaired electron and 48% of the atoms' spin on two Si, it has 4 Si at 2.74 to 2.92 Å, where Si had 4 Si at 2.36 Å, and lies 0.4 Å off the site, and one Si atom has moved 0.7 Å away from the defect's site.", "The defect's own relaxation in HSE06 gained 0.01 eV at +3, 0.01 eV at +2, 0.01 eV at +1, 0.02 eV at 0, 0.01 eV at −1, 0.01 eV at −2 and 0.01 eV at −3.", "At a charge of +1 the defect can capture an electron from the conduction-band bottom, which frees 0.71 eV. The atoms then move, by 3.0 amu^½ Å in mass-weighted distance, and give 0.05 eV to phonons, so the emission peaks at 0.65 eV. They relax too little within the cell for the phonons' energy to be told from noise, but by a classical estimate the band is 0.12 eV wide at half its height at 300 K. As it came, that energy is 49 meV, for a Huang–Rhys factor of 1.1, which is only for information. The two states' parabolas cross 2.0 eV up, which is the classical barrier to capture without light. Any error in HSE06's gap passes into these energies. With so little relaxation the barrier can't be told from noise either. This hybrid's light, as it's calculated here, wasn't checked against measurement. This capture's relaxation rests on one k-point in the first supercell, and has no usable check on more. ", "That near the valence-band top, and at so high a charge, (+2/+1) may not lie in the gap at all, given the error of the correction for the cell's size. That near the conduction-band bottom, and at so high a charge, (−1/−2) may not lie in the gap at all, given the error of the correction for the cell's size.", "The charge −1 is stable by only 0.09 eV, which is within this method's error, so it may not be stable at all."], "on DD-RSH-CAM": ["Our DFT code then relaxed the perfect cell and ten of the defect's structures in DD-RSH-CAM, on the same lattice. The perfect cell's atoms hardly moved. The valence-band top is the perfect cell's highest level, moved by DD-RSH-CAM's step from its k-point to the true top, and the gap of 1.1 eV is DD-RSH-CAM's by our DFT code. DD-RSH-CAM's share of exact exchange falls from 100% at short range to 8% at long range, which is the inverse of the crystal's electronic permittivity, and is half way between at 0.4 Å.", "At each structure's end our DFT code searched for a lower electronic state, with the net spin free. The atoms were held in that search, so it can miss a state that is lower only once they have moved. For the states that count it found none more than 0.03 eV lower.", "With r²SCAN, VASP also relaxed the states that are stable or nearly so in a larger supercell, of 128 atoms whose images lie 15.4 Å apart, and corrected them likewise. That changed their energies by +0.43 eV at +3, +0.30 eV at +2, +0.34 eV at +1, +0.23 eV at 0, +0.30 eV at −1 and +0.12 eV at −2. In that cell they and the perfect crystal were last relaxed with four k-points in place of one, which by itself changed their energies by up to 0.12 eV, except that a state with a trapped or a widely spread carrier kept one, and takes that change from a state without it. DD-RSH-CAM wasn't run in that cell, and its energies at those charges are given the same changes. A still larger cell might move a level by up to as much again, either way. Any other charge takes the change of the nearest one that was repeated.", "As the Fermi level rises through the gap, the defect's charge goes from +2 to +1, then 0, then −1, then −2. (+2/+1) lies 0.13 eV above the valence-band top and 0.96 eV below the conduction-band bottom. (+1/0) lies 0.42 eV above the valence-band top and 0.67 eV below the conduction-band bottom. (0/−1) lies 0.83 eV above the valence-band top and 0.26 eV below the conduction-band bottom. (−1/−2) lies 1.03 eV above the valence-band top and 0.05 eV below the conduction-band bottom.", "Counting from the valence-band top, the study from r²SCAN's energies, in HSE06's gap of 1.1 eV, has (+1/0) at 0.49 eV; (0/−1) at 0.94 eV. That puts (+1/0) 0.65 eV and (0/−1) 0.20 eV below HSE06's conduction-band bottom.", "At a charge of −2, with one unpaired electron and 34% of the atoms' spin on one Si, it has 7 Si at 2.67 to 3.22 Å, where Si had 4 Si at 2.36 Å, and lies 1.1 Å off the site, and one Si atom has moved 1.4 Å away from the defect's site. At a charge of −1, it has 6 Si at 2.70 to 3.11 Å, where Si had 4 Si at 2.36 Å, and lies 1.1 Å off the site, and one Si atom has moved 1.2 Å away from the defect's site. At a charge of 0, with one unpaired electron and 41% of the atoms' spin on three Si, it has 6 Si at 2.67 to 3.19 Å, where Si had 4 Si at 2.36 Å, and lies 1.1 Å off the site, and one Si atom has moved 1.0 Å away from the defect's site. At a charge of +1, it has 4 Si at 2.66 to 2.86 Å, where Si had 4 Si at 2.36 Å, and lies 0.9 Å off the site, and 2 Si atoms have moved 0.7 Å away from the defect's site. At a charge of +2, with one unpaired electron and 47% of the atoms' spin on two Si, it has 4 Si at 2.75 to 2.92 Å, where Si had 4 Si at 2.36 Å, and lies 0.4 Å off the site, and one Si atom has moved 0.7 Å away from the defect's site.", "The defect's own relaxation in DD-RSH-CAM gained 0.01 eV at +3, 0.01 eV at +2, 0.01 eV at +1, 0.02 eV at 0, 0.01 eV at −1, 0.01 eV at −2 and 0.01 eV at −3.", "At a charge of +1 the defect can capture an electron from the conduction-band bottom, which frees 0.67 eV. The atoms then move, by 3.0 amu^½ Å in mass-weighted distance, and give 0.05 eV to phonons, so the emission peaks at 0.62 eV. They relax too little within the cell for the phonons' energy to be told from noise, but by a classical estimate the band is 0.12 eV wide at half its height at 300 K. As it came, that energy is 46 meV, for a Huang–Rhys factor of 1.2, which is only for information. The two states' parabolas cross 1.8 eV up, which is the classical barrier to capture without light. Any error in DD-RSH-CAM's gap passes into these energies. With so little relaxation the barrier can't be told from noise either. This hybrid's light, as it's calculated here, wasn't checked against measurement. This capture's relaxation rests on one k-point in the first supercell, and has no usable check on more. ", "That near the valence-band top, and at so high a charge, (+2/+1) may not lie in the gap at all, given the error of the correction for the cell's size. That near the conduction-band bottom, and at so high a charge, (−1/−2) may not lie in the gap at all, given the error of the correction for the cell's size.", "The charge −1 is stable by only 0.10 eV, which is within this method's error, so it may not be stable at all."]}, "run_times": ["HSE06 single point, with a search for lower states, in our DFT code, 2 runs (54 atoms): 13 to 14 s each on one H200.", "HSE06 relaxation, with a search for lower states, in our DFT code (54 atoms): 9 s on one H200.", "HSE06 band edges of the host in our DFT code (2 atoms): 4 s on 16 vCPUs (AMD EPYC).", "HSE06 relaxation, with a search for lower states, in our DFT code, 11 runs (54 atoms): 114 to 624 s each on 8 vCPUs (AMD EPYC, Intel Xeon).", "DD-RSH-CAM single point, with a search for lower states, in our DFT code (54 atoms): 22 s on one H100.", "DD-RSH-CAM relaxation, with a search for lower states, in our DFT code (54 atoms): 12 s on one H200.", "DD-RSH-CAM band edges of the host in our DFT code (2 atoms): 5 s on 16 vCPUs (AMD EPYC).", "DD-RSH-CAM relaxation, with a search for lower states, in our DFT code, 11 runs (54 atoms): 147 to 1,044 s each on 8 vCPUs (AMD EPYC, Intel Xeon).", "DD-RSH-CAM single point, with a search for lower states, in our DFT code (54 atoms): 27 s on one H200.", "HSE06 single point of a reference in our DFT code, 2 runs (1 to 2 atoms): 7 to 14 s each on 8 vCPUs (AMD EPYC).", "r²SCAN single point, with a search for lower states, in our DFT code, 4 runs (54 atoms): 19 to 60 s each on 8 vCPUs (AMD EPYC, Intel Xeon).", "r²SCAN single point of a reference in our DFT code, 2 runs (1 to 2 atoms): 3 to 6 s each on 8 vCPUs (AMD EPYC).", "G₀W₀ of the host in our DFT code (2 atoms): 4 s on 32 vCPUs (AMD EPYC).", "G₀W₀ of a doped supercell in our DFT code, 2 runs (54 atoms): 40 to 51 s each on 16 vCPUs (AMD EPYC)."]}